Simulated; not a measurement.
{"formula": "CuPtGaO4", "space_group": "Imma", "property": "elastic stiffness", "method": {"name": "r²SCAN, from the stresses under strains of about 1% with the atoms relaxed, at 0 K", "program": "dft", "known_error": "In our tests of r²SCAN on semiconductors and insulators without moments, the bulk modulus was typically 6% from the measured one (167 crystals), and the shear modulus 4%, mostly too high (57). The strained cells have tetrahedra with Blöchl's correction."}, "notes": ["The constants are the independent ones, in Voigt's notation, with x along a and y in the plane of a and b.", "The first three moduli are a polycrystal's, as Hill's means of Reuss's and Voigt's bounds, and they give the sound speeds and the Debye temperature. The hydrostatic bulk modulus is a single crystal's, in the limit of zero pressure. The minimum conductivity is Cahill's estimate of what vibrations alone would carry in the same solid fully disordered, at high temperature, and isn't the crystal's.", "An elastically stable crystal can still have unstable vibrations.", "The values leave out spin–orbit coupling.", "The remaining notes are on the crystal's structure and ground state.", "r²SCAN binds monovalent Cu in oxides too weakly against divalent Cu and the metal, by about 0.1 eV for each Cu atom in our test against measurement. So it makes Cu₂O unstable against CuO and Cu, though the real one is stable.", "r²SCAN puts Cu's and Ag's filled d levels too high, so such a compound's gap is typically 0.8 to 1.5 eV too narrow, and can close."], "values": {"bulk_modulus_GPa": 173, "shear_modulus_GPa": 64.4, "young_modulus_GPa": 172, "poisson_ratio": 0.33, "elastically_stable": true, "elastic_constants_GPa": {"C11": 256, "C12": 112, "C13": 128, "C22": 293, "C23": 148, "C33": 241, "C44": 80.4, "C55": 67.3, "C66": 48.0}, "density_g_per_cm3": 8.43, "hydrostatic_bulk_modulus_GPa": 173, "bulk_modulus_bounds_GPa": [173, 174], "shear_modulus_bounds_GPa": [62.9, 65.9], "universal_anisotropy_index": 0.25, "bulk_over_shear_modulus": 2.69, "young_moduli_along_x_y_z_GPa": [183, 196, 142], "linear_compressibilities_along_x_y_z_per_TPa": [2.22, 1.54, 2.02], "longitudinal_sound_speed_km_per_s": 5.55, "transverse_sound_speed_km_per_s": 2.76, "mean_sound_speed_km_per_s": 3.1, "debye_temperature_K": 415, "minimum_lattice_thermal_conductivity_W_per_m_K": 1.2}, "structure": {"cell": {"a": 5.892, "b": 6.158, "c": 8.517}, "sites": [["Cu", "4e", 0, 0.25, 0.6358], ["Pt", "4a", 0, 0, 0], ["Ga", "4c", 0.25, 0.25, 0.25], ["O", "8h", 0, 0.033, 0.239], ["O", "8i", 0.2281, 0.25, 0.0141]], "relaxed_in": "r²SCAN", "starting_structure": "a calculated one from the Alexandria database"}, "ground_state": {"method": "r²SCAN", "program": "dft", "energy_above_hull_meV_per_atom": 76, "magnetic_order": "none"}, "run_times": {"this_property": ["r²SCAN relaxation in a fixed cell for the elastic constants, 6 runs (14 atoms, 12×12×12 k-mesh): from 24 s (4 steps) to 62 s (5 steps) on 16 vCPUs, summing to 4.4 min."]}}